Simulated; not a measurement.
{"formula": "Pd6AuGe", "space_group": "P4/mmm", "property": "Bader charges", "method": {"name": "r²SCAN, with Bader's analysis of the density", "program": "our DFT code", "known_error": "In our tests on over 100 crystals, our DFT code's and VASP's mean charges of an element differed by 0.01 e in the median, and by about 0.3 e at most, in perchlorates, where our DFT code's match a calculation with all the electrons."}, "notes": ["Sites are numbered by element in the order of the structure's list, and are given only where an element's atoms differ by 0.05 e or more.", "A Bader charge is not an oxidation state: in a salt it's usually smaller, and in an alloy it also counts how the atoms share the space.", "Our own script averages the atoms' charges, and gives any maximum of the density on a bond between two like atoms of a non-metal or metalloid to those atoms.", "Electrons between the atoms, as in an electride, count as an atom's unless the density has a maximum there.", "The values leave out spin–orbit coupling."], "structure": {"cell": {"a": 4.035, "c": 7.443}, "sites": [["Pd", "1a", 0, 0, 0], ["Pd", "1b", 0, 0, 0.5], ["Pd", "4i", 0, 0.5, 0.2631], ["Au", "1c", 0.5, 0.5, 0], ["Ge", "1d", 0.5, 0.5, 0.5]], "relaxed_in": "r²SCAN", "starting_structure": "a calculated one from the Alexandria database"}, "values": {"mean_charges_e": {"Pd": -0.06, "Au": -0.19, "Ge": 0.52}, "charges_of_unlike_sites_e": {"Pd1": 0.0, "Pd2": -0.09, "Pd3": -0.06}, "mean_basin_volumes_Å3": {"Pd": 15.1, "Au": 17.6, "Ge": 13.2}}, "ground_state": {"method": "r²SCAN", "program": "our DFT code", "energy_above_hull_meV_per_atom": 60, "magnetic_order": "none"}, "run_times": {"this_property": ["Our DFT code, r²SCAN single point with Bader charges (8 atoms, 720 k-points): 23 s on 4 vCPUs (AMD EPYC)."]}}